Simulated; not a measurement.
{"formula": "CaAg5Sn2", "space_group": "Immm", "property": "Bader charges", "method": {"name": "r²SCAN, with Bader's analysis of the density", "program": "our DFT code", "known_error": "In our tests on over 100 crystals, our DFT code's and VASP's mean charges of an element differed by 0.01 e in the median, and by about 0.3 e at most, in perchlorates, where our DFT code's match a calculation with all the electrons."}, "notes": ["Sites are numbered by element in the order of the structure's list, and are given only where an element's atoms differ by 0.05 e or more.", "A Bader charge is not an oxidation state: in a salt it's usually smaller, and in an alloy it also counts how the atoms share the space.", "Our own script averages the atoms' charges, and gives any maximum of the density on a bond between two like atoms of a non-metal or metalloid to those atoms.", "Electrons between the atoms, as in an electride, count as an atom's unless the density has a maximum there.", "The values leave out spin–orbit coupling.", "The remaining notes are on the crystal's structure and ground state.", "r²SCAN puts grey tin, the reference for Sn, about 0.1 eV per atom too far below white tin, the metal (against the real difference in Mehl et al., arXiv:2010.07168). So a metal's formation energy can be about 0.1 eV too high for each Sn atom, as our fit to measured intermetallics also finds, with a wide scatter. That changes its energy above the hull only where elemental Sn is a competing phase."], "structure": {"cell": {"a": 4.305, "b": 7.816, "c": 10.553}, "sites": [["Ca", "2a", 0, 0, 0], ["Ag", "2d", 0.5, 0, 0.5], ["Ag", "8l", 0, 0.1812, 0.3653], ["Sn", "4j", 0.5, 0, 0.2375]], "relaxed_in": "r²SCAN", "starting_structure": "a calculated one from the Alexandria database"}, "values": {"mean_charges_e": {"Ca": 1.44, "Ag": -0.25, "Sn": -0.08}, "charges_of_unlike_sites_e": {"Ag1": -0.15, "Ag2": -0.28}, "mean_basin_volumes_Å3": {"Ca": 16.1, "Ag": 21.9, "Sn": 25.9}}, "ground_state": {"method": "r²SCAN", "program": "our DFT code", "energy_above_hull_meV_per_atom": 99, "magnetic_order": "none"}, "run_times": {"this_property": ["Our DFT code, r²SCAN single point with Bader charges (8 atoms, 540 k-points): 31 s on 4 vCPUs (AMD EPYC)."]}}